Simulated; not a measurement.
{"formula": "NaAlP2O7", "space_group": "P2_1/c", "property": "band gap", "method": {"name": "HSE06, without phonons or spin–orbit coupling, but for the values that name the coupling", "program": "dft"}, "values": {"band_gap_eV": 7.46, "gap_type": "direct", "valence_top_at": "Γ", "conduction_bottom_at": "Γ", "least_direct_gap_eV": 7.46, "band_gap_with_spin_orbit_eV": 7.46}, "structure": {"cell": {"a": 7.209, "b": 7.679, "c": 9.326, "beta": 111.75}, "sites": [["Na", "4e", 0.2091, 0.0248, 0.2033], ["Al", "4e", 0.2395, 0.0098, 0.7529], ["P", "4e", 0.1708, 0.7925, 0.4546], ["P", "4e", 0.4267, 0.2454, 0.0479], ["O", "4e", 0.0242, 0.5837, 0.8444], ["O", "4e", 0.1426, 0.6037, 0.3993], ["O", "4e", 0.1876, 0.6947, 0.1209], ["O", "4e", 0.3067, 0.2095, 0.8794], ["O", "4e", 0.3134, 0.136, 0.6136], ["O", "4e", 0.3779, 0.6453, 0.9411], ["O", "4e", 0.5002, 0.5814, 0.3559]], "relaxed_in": "r²SCAN", "starting_structure": "a measured one from the Crystallography Open Database"}, "ground_state": {"method": "r²SCAN", "program": "dft", "energy_above_hull_meV_per_atom": 0, "band_gap_eV": 6.3, "magnetic_order": "none"}, "notes_on_the_results": {"notes": ["Spin–orbit coupling doesn't change the gap in r²SCAN on this structure, and so is taken not to change HSE06's."], "on_the_method": {"known_error": "In our tests on 19 crystals other than halides to which it gave over 6 eV, HSE06 missed the measured gap, mostly an edge of absorption, by 0.65 eV on average, and was usually too narrow."}}, "run_times": {"this_property": ["HSE06 single point with band energies (44 atoms, 12 k-points, bands at 6 k-points): 38 s on 16 vCPUs (AMD EPYC).", "r²SCAN+SOC single point with band energies (44 atoms, 24 k-points, with a search for the band edges over many further k-points): 41 s on 16 vCPUs (AMD EPYC).", "Together these used 21 vCPU-minutes.", "Of these, the runs added for a study of the band edges with spin–orbit coupling (methods run: r²SCAN+SOC) used 11 vCPU-minutes.", "A calculation may also rest on runs that weren't added for it."]}}